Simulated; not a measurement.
{"formula": "NaLa2NpO6", "space_group": "P2_1/c", "property": "magnetic ground state among collinear orders", "method": {"name": "r²SCAN+U (U = 1 eV on Np)", "program": "dft", "known_error": "Our tests don't give its error for the magnetic order of a compound of Np or Pu, and it can choose the wrong order, or give one to a crystal that really has none."}, "notes": ["The moments are spins alone, and a site's is that within a sphere whose radius is about 0.4 of its atom's shortest bond.", "A label such as O1 counts that element's sites, in the structure's order.", "The values with spin–orbit coupling rest on a further run, with no atom moved and the spins started along c. All the others leave it out. A small change in an actinide's spin doesn't show that the coupling matters little.", "The moments on neptunium are the spins alone, without the orbital moment, which opposes the spin and is usually as large or larger. The real moments on neptunium, and their order, may be quite different, or they may vanish.", "With spin–orbit coupling a gap in r²SCAN+U is usually too narrow, so it needn't be nearer the real one than the gap without."], "caution": "Some of these results are doubtful; see the notes after them.", "values": {"magnetic_order": "ferromagnetic", "kind_of_order_is_decided_in_this_method": false, "net_moment_μB_per_formula_unit": 2.0, "magnetisation_T": 0.15, "site_moments_μB": {"Np": 1.79, "O1": -0.07, "O3": -0.04}, "with_spin_orbit": {"sizes_of_spin_moments_μB": {"Np": 1.66}, "net_spin_moment_μB_per_formula_unit": 1.89}, "without_it_on_the_same_k_points": {"sizes_of_spin_moments_μB": {"Np": 1.79}, "net_spin_moment_μB_per_formula_unit": 2.0}, "list_of_orders": [{"order": "parallel spins", "energy_meV_per_magnetic_atom": 0}, {"order": "spins opposed in all of the Np–Np pairs at 5.84 Å, none at 6.01 Å and none at 6.04 Å", "energy_meV_per_magnetic_atom": 0.1}, {"order": "spins opposed in none of the Np–Np pairs at 5.84 Å, all at 6.01 Å and half at 6.04 Å", "energy_meV_per_magnetic_atom": 0.1}, {"order": "spins opposed in none of the Np–Np pairs at 5.84 Å, none at 6.01 Å and half at 6.04 Å", "energy_meV_per_magnetic_atom": 0.1}]}, "structure": {"cell": {"a": 5.841, "b": 6.01, "c": 10.489, "beta": 121.42}, "sites": [["Na", "2a", 0, 0, 0], ["La", "4e", 0.2102, 0.0522, 0.741], ["Np", "2d", 0.5, 0, 0.5], ["O", "4e", 0.1659, 0.1915, 0.4423], ["O", "4e", 0.2007, 0.7251, 0.3976], ["O", "4e", 0.4329, 0.0851, 0.2841]], "relaxed_in": "r²SCAN+U (U = 1 eV on Np)", "starting_structure": "a calculated one from the Alexandria database"}, "ground_state": {"method": "r²SCAN+U", "program": "dft", "energy_above_hull_meV_per_atom": 63}, "notes_on_the_results": {"notes": ["By their coarse meshes of k-points, the list's energies can be several meV off.", "The lowest orders that were compared lie within 1 meV per magnetic atom of each other, so in this method the crystal would order only below about 10 K, if at all, unless other pairs of spins couple more strongly.", "The magnetic order is undecided, since the lowest states are too close to rank with confidence. One of them has opposed spins and no net moment, and the values are for another.", "This is the lowest state found from nine collinear starts. The list's distances and energies, per Np, are from rougher runs with fewer k-points, on the structure relaxed from parallel spins. With the full k-points, and relaxed only where that promised a gain, the best other state lies 0.2 meV per Np higher. The gap depends on the order: in r²SCAN+U and on the same k-points, another state, with opposed spins and no net moment, has a gap that is 0.05 eV wider. The list leaves out further states, from +0.3 up.", "The electrons with a U may settle in several states, and this is the lowest that a search found in this cell."]}}